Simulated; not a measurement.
{"formula": "Zr2Ni2InSb", "space_group": "Pm", "property": "Mössbauer parameters", "of": {"nucleus": "121Sb"}, "method": {"name": "r²SCAN", "program": "dft", "known_error": "In our tests its isomer shifts missed 16 measured ones by 0.5 mm/s on average, and its quadrupole couplings missed 83 measured ones of various elements, three of them Sb's, by 10% in the median."}, "notes": ["The parameters are for atoms at rest. Velocities are for the γ ray of 37.13 keV. The coupling is eQVzz, for the ground level's tabulated quadrupole moment Q of −543 mb (Stone, IAEA, INDC(NDS)-0833, 2021). A site's number counts its element's sites in the structure's order.", "The isomer shift is against InSb, from the density at the nucleus by a straight line that is fitted to the measured shifts of 16 sites. In our tests that line put InSb itself at +0.47 mm/s, and not at zero. How well it ranks similar crystals hasn't been tested.", "Spin–orbit coupling is left out, which can move the gradients at and beside In and Sb. In our tests it moved some heavy elements' by next to nothing, and Bi's in Bi₂Se₃ by over half.", "The remaining notes are on the crystal's structure and ground state.", "In an intermetallic compound, boride, carbide or silicide of a transition metal, the gap in r²SCAN can be too wide as well as too narrow."], "caution": "The crystal's structure or ground state is in some doubt; see the notes after the results.", "structure": {"cell": {"a": 10.586, "b": 4.327, "c": 10.586, "beta": 109.49}, "sites": [["Zr", "1a", 0, 0, 0], ["Zr", "1a", 0.2359, 0, 0.7529], ["Zr", "1a", 0.4903, 0, 0.4993], ["Zr", "1a", 0.7424, 0, 0.2448], ["Zr", "1b", 0.1195, 0.5, 0.3766], ["Zr", "1b", 0.3633, 0.5, 0.1222], ["Zr", "1b", 0.6144, 0.5, 0.8781], ["Zr", "1b", 0.8707, 0.5, 0.6198], ["Ni", "1a", 0.2496, 0, 0.5067], ["Ni", "1a", 0.4988, 0, 0.257], ["Ni", "1a", 0.7463, 0, 0.9983], ["Ni", "1a", 0.9857, 0, 0.7461], ["Ni", "1b", 0.1152, 0.5, 0.1258], ["Ni", "1b", 0.3673, 0.5, 0.872], ["Ni", "1b", 0.6157, 0.5, 0.6239], ["Ni", "1b", 0.8617, 0.5, 0.3655], ["In", "1a", 0.2433, 0, 0.2517], ["In", "1a", 0.49, 0, 0.0003], ["In", "1a", 0.9923, 0, 0.4958], ["In", "1b", 0.1145, 0.5, 0.8731], ["Sb", "1a", 0.744, 0, 0.7498], ["Sb", "1b", 0.366, 0.5, 0.6285], ["Sb", "1b", 0.6173, 0.5, 0.3726], ["Sb", "1b", 0.8713, 0.5, 0.1226]], "relaxed_in": "r²SCAN", "starting_structure": "a calculated one from the Open Quantum Materials Database"}, "values": {"sites": {"Sb1": {"isomer_shift_mm_per_s": 2.58, "quadrupole_coupling_mm_per_s": 2.46, "Vzz_1e21_V_per_m2": -5.61, "asymmetry": 0.75, "Vzz_axis": "towards a neighbouring Ni"}, "Sb2": {"isomer_shift_mm_per_s": 2.66, "quadrupole_coupling_mm_per_s": -2.48, "Vzz_1e21_V_per_m2": 5.65, "asymmetry": 0.8, "Vzz_axis": "along a (towards a neighbouring Ni)"}, "Sb3": {"isomer_shift_mm_per_s": 2.64, "quadrupole_coupling_mm_per_s": -1.93, "Vzz_1e21_V_per_m2": 4.41, "asymmetry": 0.13, "Vzz_axis": "along c (towards a neighbouring Ni)"}, "Sb4": {"isomer_shift_mm_per_s": 2.65, "quadrupole_coupling_mm_per_s": 1.98, "Vzz_1e21_V_per_m2": -4.51, "asymmetry": 0.39, "Vzz_axis": "at 13° to its shortest bond (to Ni)"}}, "mean_isomer_shift_mm_per_s": 2.63}, "ground_state": {"method": "r²SCAN", "program": "dft", "energy_above_hull_meV_per_atom": 18, "magnetic_order": "none"}, "notes_on_the_results": {"notes": ["By Löwdin's projections, Sb1's valence shell holds 1.52 s and 3.81 p electrons, of which the p orbital along the axis of Vzz holds 1.28 electrons, and the two across it 1.26 each on average; Sb2's valence shell holds 1.51 s and 3.78 p electrons, of which the p orbital along the axis of Vzz holds 1.24 electrons, and the two across it 1.27 each on average; Sb4's valence shell holds 1.51 s and 3.79 p electrons, of which the p orbital along the axis of Vzz holds 1.28 electrons, and the two across it 1.26 each on average. These counts move charge from anions to cations, so they compare only between sites with like neighbours, and to about 0.03 electron. In our tests an imbalance of under 0.2 electron followed the gradient poorly. In a few test crystals an s electron was worth about −19 mm/s of shift, and a p electron +1.", "The remaining notes are on the crystal's structure and ground state.", "The crystal lies 18 meV per atom above another structure of this formula, one from OQMD in space group I-42d.", "The ground state's band edges weren't searched for again with spin–orbit coupling, so its gap with that may be too wide."]}, "run_times": {"this_property": ["r²SCAN single point with electric field gradients (24 atoms, 84 k-points): 46 s on 16 vCPUs (AMD EPYC).", "r²SCAN single point (24 atoms, 84 k-points): 70 s on 16 vCPUs (Intel Xeon).", "Together these used 31 vCPU-minutes."]}}